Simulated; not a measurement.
{"formula": "ZnS2O6F2", "space_group": "P-3", "property": "lattice thermal conductivity", "of": {"temperature_K": 600}, "method": {"name": "the phonons' Boltzmann equation with three-phonon, four-phonon and isotope scattering, and wave-like tunnelling between branches, on forces from r²SCAN+rVV10", "program": "The DFT code, phono3py 4.13 and FourPhonon 1.3, with our own scripts for the force constants", "known_error": "In our tests near 300 K, some in PBEsol, crystals that were too anharmonic for this method or had imaginary modes came out at 0.3 to 4 times the measured value."}, "notes": ["The crystal is taken as perfectly ordered, and any mixing of its elements on one kind of site, as in a solid solution, would usually lower the conductivity, and greatly if their masses differ widely.", "Wavevectors q are in the reciprocal axes of the conventional cell.", "The remaining notes are on the crystal's structure and ground state.", "The gap in r²SCAN+rVV10 is typically 20 to 30% too narrow, by our tests."], "caution": "Some of these results are doubtful; see the notes after them.", "structure": {"cell": {"a": 4.936, "c": 6.68}, "sites": [["Zn", "1a", 0, 0, 0], ["S", "2d", "1/3", "2/3", 0.2323], ["O", "6g", 0.0656, 0.3668, 0.1819], ["F", "2d", "1/3", "2/3", 0.4653]], "relaxed_in": "r²SCAN+rVV10", "starting_structure": "a calculated one from the Alexandria database"}, "values": {"conductivity_W_per_m_K": null}, "ground_state": {"method": "r²SCAN+rVV10", "program": "dft", "energy_above_hull_meV_per_atom": 0, "magnetic_order": "none"}, "notes_on_the_results": {"notes": ["The conductivity isn't settled, since the calculation gives its phonons a mean width of 10.6% of their frequencies, which is too wide for the method, whose limit is 8%. That width may be the method's error, since the crystal has stiff bonds, with phonons up to 1340 cm⁻¹, and where such bonds swing, as in a molecular ion, this method can overstate four-phonon scattering. Without four-phonon scattering, whose calculated rates are unsure once they are so high, the mean width would be 4.5%. The fitted force constants give no imaginary phonon.", "Much of the heat would pass by tunnelling between modes, which this method overestimates in a crystal of weakly bound layers, chains or molecules. The solution itself came to 1.05 W/(m K), as a mean over directions. That and the figures below may be far off, and count as no values. In our tests, crystals that were too anharmonic mostly came out at 0.4 to 0.9 times their measured conductivities, but CuI at 4 times. The force constants were fitted to the forces in 128 randomly displaced supercells, with Born charges found by perturbation theory with r²SCAN.", "By direction, the solution came to 1.28 W/(m K) in the plane of a and b, and 0.59 along c. The lowest isn't settled, since much of it is tunnelling between modes, which this method overestimates across weakly bound layers or chains.", "The heat capacity is 2.76 MJ/(m³ K). In displacements as large as classical thermal motion's, the cubic forces are 18% of the harmonic ones. The strongest bonds set that figure, which says little of a loosely held atom. Over all the modes, most of which carry little heat, the phonons' widths are on average 10.6% of their frequencies, and would be 4.5% without four-phonon scattering. Four-phonon collisions make 35% of the scattering of those that carry the heat.", "Half of the heat is carried by phonons below 49 cm⁻¹, and nine tenths below 201, in a spectrum that reaches 1340 and whose widest gap runs from 856 to 1082. Half is carried by free paths of over 4.0 nm, in modes that hold 0.95% of the heat capacity. Half is carried by phonons that are faster than 2.3 km/s, and half by those that live longer than 1.4 ps. These medians follow whichever modes still carry the heat, so more scattering can raise them.", "By frequency, in steps of 100 cm⁻¹ from zero, the shares of the heat are 82, 7, 4, 0, 0 and 1%, with 5% above 600. By branch, counted from the lowest at each wavevector, the first 6 carry 19, 36, 28, 1, 1 and 0%, and the other 27 together 15%.", "These are the 8 modes with the largest shares of the heat on this mesh of 847 wavevectors, each with its number of equivalent wavevectors, its frequency, speed and lifetime, and their joint share: branch 3 at q = (1/11, 0, 0), ×6, 31 cm⁻¹, 4.4 km/s, 6.3 ps, 7.4%; branch 2 at q = (1/11, 0, 0), ×6, 21 cm⁻¹, 3.0 km/s, 12 ps, 6.7%; branch 1 at q = (1/11, 0, 0), ×6, 16 cm⁻¹, 2.4 km/s, 9.4 ps, 3.2%; branch 2 at q = (0, 1/11, 1/7), ×6, 24 cm⁻¹, 2.4 km/s, 9.1 ps, 2.8%; branch 3 at q = (1/11, 0, 1/7), ×6, 36 cm⁻¹, 3.6 km/s, 3.2 ps, 2.3%; branch 3 at q = (0, 1/11, 1/7), ×6, 40 cm⁻¹, 4.0 km/s, 2.4 ps, 2.0%; branch 1 at q = (1/11, 0, 1/7), ×6, 20 cm⁻¹, 2.2 km/s, 6.5 ps, 1.7%; branch 2 at q = (1/11, 0, 1/7), ×6, 29 cm⁻¹, 2.9 km/s, 3.5 ps, 1.7%. The modes nearest Γ also stand for the longer waves that the mesh misses, so their shares, and those of the lowest frequencies, depend on the mesh. The four-phonon rates are sampled at random, so the lifetime and share of a mode that is scattered mostly that way can be far off.", "It would be 49% higher without four-phonon scattering, the same with one isotope of each element, and 1% lower by relaxation times, which treat every collision as resisting the flow. Tunnelling between modes gives 42% of it, or 0.44 W/(m K), which is left out of the shares of the heat above. Our own correction for the longest sound waves, which phono3py's mesh samples poorly, gives 8% of the conductivity. In grains of 100 nm, whose walls scatter every phonon, it is 0.99 W/(m K), or 94% as much. That includes 0.44 W/(m K) of tunnelling, which was calculated again with the walls' scattering added to the modes' widths. Of the heat in those grains, tunnelling aside, half is carried below 55 cm⁻¹ and nine tenths below 214, and the lowest three branches carry 81%. Tunnelling isn't calculated again for the mean values without four-phonon scattering and with one isotope of each element, but is held at 0.44 W/(m K).", "By the fitted force constants, the lowest optical mode at Γ is 106 cm⁻¹, moving the atoms mostly perpendicular to c, with 58% of its kinetic energy on O, 21% on F and 21% on S; and the lowest mode of the waves that double the cell, at A, is 41 cm⁻¹, moving the atoms mostly perpendicular to c, with 42% of its kinetic energy on O, 26% on Zn and 25% on S. A mode can be low because its atoms are heavy, so these shares needn't show which atom is held most loosely.", "At 600 K its phonons are strongly damped. Heat then also shifts their frequencies, which is left out, and can change the value by a third or more. The widths and the four-phonon share may be too high, and the conductivity too low, since the crystal has stiff bonds, with phonons up to 1340 cm⁻¹, and where such bonds swing, as in a molecular ion, this method can overstate four-phonon scattering.", "A separate calculation of its harmonic spectrum, by frozen waves, found no imaginary mode at its own wavevectors."]}, "run_times": {"this_property": ["Drawing of randomly displaced supercells: 2 s on 4 vCPUs (Intel Xeon).", "r²SCAN+rVV10 single point, 54 runs: from 8 s (33 atoms, 6 k-points) to 19 s (44 atoms, 6 k-points) on 4 vCPUs, summing to 13 min.", "r²SCAN+rVV10 single point, 78 runs: from 7 s (44 atoms, 2×2×2 k-mesh) to 15 s (55 atoms, 2×2×2 k-mesh) on 16 vCPUs (AMD EPYC), summing to 12 min.", "r²SCAN DFPT permittivity and Born charges with their ground state (11 atoms, 81 k-points, further k-points of its own for the field's response): 7 s on 16 vCPUs (AMD EPYC).", "phono3py and FourPhonon, phonon Boltzmann transport with three-phonon scattering and randomly sampled four-phonon processes, after a fit of force constants to given forces (11 atoms, 847 three-phonon q-points): 5.0 min on 16 vCPUs (AMD EPYC).", "Together these used 5.5 vCPU-hours."]}}